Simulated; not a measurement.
{"material": "amorphous Ti₄₅Nb₄₀Sc₁₀Zr₅ oxide", "nominal_atomic_percent": {"Nb": 12.7, "O": 68.25, "Sc": 3.17, "Ti": 14.29, "Zr": 1.59}, "how_its_cells_were_made": "The learned potential PET-MAD-S 1.6 cooled 6 melts of about 100 atoms (starting temperature 3400 to 4000 K) at 74 to 89 K/ps, with its pressure corrected to DFT's, to 45% of their starting temperature, and then to 300 K in a few ps. VASP, in r²SCAN+rVV10 without spin, then relaxed each glass's atoms and volume at 0 K. Springs kept the hot anions from pairing. So fast a quench leaves more disorder than a real glass has, and the composition may really crystallise or unmix.", "cell": "Number 1 of 6. One cell's values scatter about the glass's.", "atoms_in_the_cell": {"Nb": 13, "O": 69, "Sc": 3, "Ti": 14, "Zr": 2}, "structure": {"method": "A learned potential's quench, last relaxed in r²SCAN+rVV10 by our DFT code.", "cubic_cell_side_angstrom": 10.831, "positions_angstrom": {"Nb": [[9.67, 0.58, 9.87], [6.61, 10.81, 10.58], [9.88, 3.64, 7.7], [5.43, 8.53, 1.46], [0.59, 0.08, 2.22], [6.17, 3.01, 3.54], [3.51, 4.56, 3.05], [1.51, 9.92, 8.1], [1.25, 2.92, 0.6], [10.47, 5.75, 2.5], [6.22, 2.88, 7.21], [1.9, 4.32, 6.55], [4.27, 8.67, 9.23]], "O": [[8.01, 8.78, 3.51], [6.98, 1.02, 7.15], [5.21, 4.77, 4.06], [9.64, 10.63, 2.81], [5.61, 9.97, 8.45], [10.79, 2.07, 10.2], [0.97, 8.33, 7.26], [7.68, 10.82, 5.07], [7.32, 6.48, 5.22], [6.69, 8.8, 10.58], [1.94, 0.82, 0.84], [9.47, 5.5, 6.93], [1.76, 0.06, 6.55], [10.23, 6.8, 0.85], [2.26, 9.18, 9.81], [4.14, 6.7, 6.22], [1.29, 6.25, 3.0], [7.02, 3.09, 8.97], [10.69, 1.95, 1.96], [4.53, 10.12, 10.73], [1.47, 0.72, 3.67], [9.43, 4.52, 9.29], [4.57, 2.3, 7.69], [3.38, 4.57, 7.54], [4.5, 0.17, 5.95], [9.99, 1.51, 4.96], [4.48, 2.85, 2.69], [7.43, 1.65, 2.9], [9.55, 1.69, 7.88], [5.73, 7.43, 8.46], [10.23, 4.26, 0.99], [3.69, 6.52, 3.39], [5.93, 2.47, 5.24], [10.59, 10.24, 8.59], [5.01, 4.91, 9.71], [3.81, 5.0, 1.25], [8.01, 10.37, 9.28], [3.86, 8.96, 2.38], [1.07, 9.04, 2.11], [8.29, 3.18, 6.28], [0.34, 6.92, 9.31], [9.43, 6.49, 3.75], [8.16, 1.15, 0.24], [1.35, 6.14, 6.41], [2.3, 8.36, 4.69], [5.36, 1.55, 10.54], [1.51, 4.76, 10.58], [4.56, 7.5, 0.07], [1.87, 3.38, 2.34], [6.55, 10.26, 1.69], [6.06, 7.28, 2.57], [2.84, 0.64, 8.73], [0.87, 3.71, 8.12], [10.47, 10.27, 0.27], [7.02, 3.66, 0.93], [5.94, 8.73, 5.18], [6.01, 4.77, 7.05], [7.53, 9.06, 6.98], [2.3, 2.41, 5.9], [10.16, 4.02, 3.46], [3.32, 6.79, 8.92], [2.28, 4.33, 4.55], [10.81, 3.78, 5.84], [3.38, 8.94, 7.51], [8.79, 7.53, 8.65], [2.98, 2.72, 10.56], [2.2, 7.16, 0.82], [7.7, 4.14, 3.43], [9.62, 8.04, 6.04]], "Sc": [[8.88, 4.91, 4.97], [0.71, 8.34, 0.1], [8.76, 2.98, 1.93]], "Ti": [[2.42, 7.88, 2.93], [7.33, 8.52, 8.71], [7.91, 10.55, 3.2], [4.8, 5.75, 8.05], [6.12, 10.28, 6.42], [10.2, 7.13, 7.46], [5.96, 3.42, 10.4], [8.72, 1.31, 6.14], [7.97, 8.21, 5.23], [2.52, 7.63, 6.31], [3.26, 1.15, 6.81], [3.39, 0.95, 10.47], [3.17, 6.01, 10.69], [10.62, 5.5, 10.3]], "Zr": [[5.4, 6.82, 4.59], [0.77, 2.63, 4.17]]}}, "density": {"method": "The volume that VASP's r²SCAN+rVV10 gave after the learned potential's quench.", "known_error": "It was 4% from the measured density (root mean square) in 45 oxide glasses and dense films.", "g_per_cm3": 4.31}, "thermal_conductivity": {"method": "Calculated by the harmonic theory of Allen and Feldman, in r²SCAN+rVV10 without spin, by our plane-wave PAW DFT code. That relaxed the cell's atoms again at its volume, to 0.003 eV/Å, and found its force constants by perturbation theory, at 500 eV and Γ. They were interpolated to 4×4×4 wavevectors, with the long-ranged forces of the Born charges. A mode's diffusivity sums its couplings to the others by the heat flux, and we gave that sum's delta function a Gaussian's standard deviation of 1.2 meV, which is four spacings of the lower half of the modes. The modes have Bose–Einstein statistics, and the structure is frozen at every temperature. Anharmonicity, the long free paths of sound waves, any electrons' heat and a film's interfaces are left out.", "known_error": "It usually reads low, and it failed its check on films. For about 55 bulk oxide glasses at room temperature, it gave a median 0.8 of the measured value, and 0.65 to 1.1 for eight in ten. About a quarter of those were measured as diffusivities, which we multiplied by our own heat capacities. For 19 oxide and nitride films the median was 0.8 too, but that range was 0.5 to 1.6, and it predicted the changes between one laboratory's films no better than assuming none. In–Zn and In–Ga–Zn oxides read 0.45 to 0.75, and no oxide of Hf or Zr could be checked. Other temperatures are nearly unchecked, and the cold values can be much lower still, as Si₃N₄'s was at 100 K.", "at_300_k_w_per_m_k": 0.986, "along_x_y_and_z_at_300_k_w_per_m_k": [0.993, 0.961, 1.0], "by_temperature_w_per_m_k": {"100 K": 0.481, "150 K": 0.672, "200 K": 0.812, "250 K": 0.913, "300 K": 0.986, "400 K": 1.08, "500 K": 1.13, "600 K": 1.16}}, "dielectric_response": {"method": "Perturbation theory in r²SCAN+rVV10 by our DFT code, on a shifted 2×2×2 mesh, with the ions' part from the harmonic modes at Γ. One soft mode can dominate that part in a cell.", "known_error": "These weren't themselves checked against measurements. In 356 oxide cells both constants were a median 2% above those of a method in VASP, whose static constant erred by about 25% against measured oxides. That one was 1.6 to 1.8 times too high for five of nine films with much La or Zr, and only 0.4 to 0.6 of the four highest measured constants, those of Nb₂O₅, SrTa₂O₆, LaLuO₃ and a bismuth borate.", "electronic_dielectric_constant": 5.02, "static_dielectric_constant": 26.7, "mean_born_charges_e": {"Nb": 6.09, "O": -2.57, "Sc": 4.23, "Ti": 5.28, "Zr": 5.74}}, "run_times": ["r²SCAN+rVV10 relaxation, perturbation theory with a field and Allen–Feldman sums in our DFT code (101 atoms): 611 s on 16 vCPUs (AMD EPYC)."]}